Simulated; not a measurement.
{"formula": "Mg3VCl8", "space_group": "R-3m", "property": "one free layer's structure and bands, and the energy to peel it off the crystal", "method": {"name": "r²SCAN+U+rVV10 (U = 1 eV on V), with HSE06 for the gap that is marked so", "program": "dft", "known_error": "Layers with moments or a Hubbard U are all but untested against measurement, and in our tests of r²SCAN+rVV10 on others its exfoliation energies lay within the wide scatter of measurements for three crystals and 35% under the one measurement for a fourth, the gaps of 11 monolayers were on average a fifth narrower than tunnelling spectra give on a substrate (which itself narrows them), and the ionisation energies of three dichalcogenides were within 0.15 eV of the usual values on a substrate, so that with the narrow gaps their affinities came out 0.4 to 0.6 eV too large, while wide-gap BN's ionisation energy was 1.5 eV too small. Those tests were all without HSE06."}, "notes": ["The gap is called direct or indirect in the zone of the layer's magnetic cell.", "The layer's gap and levels depend on the Hubbard U, and on the program: in our tests on three such layers, two programs' gaps differed by 0.03 to 0.5 eV.", "The layer's values leave out spin–orbit coupling.", "The free layer keeps the order of spins that it has within the crystal, and no other was tried.", "The shortest contact between the crystal's layers is Cl–Cl.", "The layer was relaxed with about 14 Å of vacuum between its images, keeping its symmetry, and wasn't tested for distortions or unstable vibrations. Its cell is converged to about 0.3% by its stress, with any steps made between relaxations in fixed cells.", "The space group and the ground state are the bulk crystal's, as are the sizes of the errors in the later notes, though their warnings about the method hold for the layer too.", "The remaining notes are on the crystal's structure and ground state.", "In our tests on five chlorides and bromides, the gap in r²SCAN with a U was up to 1.5 eV too narrow.", "r²SCAN+U+rVV10 can choose the wrong magnetic order, or give one to a crystal that really has none."], "caution": "Some of these results are doubtful; see the notes after them.", "structure": {"free_layer": {"layer_group_in_its_standard_setting": "p-3m1", "cell": {"a": 7.239, "b": 12.537, "gamma": 90.0}, "columns": ["element", "x", "y", "height_Å", "moment_within_its_sphere_μB"], "atoms": [["Mg", 0.0, 0.5, 0.0, 0.0], ["Mg", 0.25, 0.25, 0.0, 0.0], ["Mg", 0.25, 0.75, 0.0, 0.0], ["Mg", 0.5, 0.0, 0.0, 0.0], ["Mg", 0.75, 0.25, 0.0, 0.0], ["Mg", 0.75, 0.75, 0.0, 0.0], ["V", 0.0, 0.0, 0.0, -2.5], ["V", 0.5, 0.5, 0.0, 2.5], ["Cl", 0.0, 0.1666, -1.372, 0.0], ["Cl", 0.2499, 0.9167, -1.372, 0.0], ["Cl", 0.2501, 0.4167, -1.372, 0.0], ["Cl", 0.5, 0.6666, -1.372, 0.0], ["Cl", 0.7499, 0.4167, -1.372, 0.0], ["Cl", 0.7501, 0.9167, -1.372, 0.0], ["Cl", 0.0, 0.6667, -1.371, 0.0], ["Cl", 0.5, 0.1667, -1.371, 0.0], ["Cl", 0.0, 0.3333, 1.371, 0.0], ["Cl", 0.5, 0.8333, 1.371, 0.0], ["Cl", 0.0, 0.8334, 1.372, 0.0], ["Cl", 0.2499, 0.0833, 1.372, 0.0], ["Cl", 0.2501, 0.5833, 1.372, 0.0], ["Cl", 0.5, 0.3334, 1.372, 0.0], ["Cl", 0.7499, 0.5833, 1.372, 0.0], ["Cl", 0.7501, 0.0833, 1.372, 0.0]], "relaxed_in": "r²SCAN+U+rVV10 (U = 1 eV on V)"}, "bulk_crystal": {"cell": {"a": 7.239, "c": 17.478}, "sites": [["Mg", "9d", 0.5, 0, 0.5], ["V", "3b", 0, 0, 0.5], ["Cl", "6c", 0, 0, 0.245], ["Cl", "18h", 0.1666, 0.8334, 0.5783]], "relaxed_in": "r²SCAN+U+rVV10 (U = 1 eV on V)", "starting_structure": "a calculated one from the Alexandria database"}}, "values": {"exfoliation_energy_meV_per_Å2": 11.7, "exfoliation_energy_meV_per_atom": 44, "layer_band_gap_eV": 3.54, "layer_gap_is_direct": true, "layer_valence_top_at": "S", "layer_conduction_bottom_at": "S", "layer_band_gap_hse06_eV": 4.65, "layer_ionisation_energy_eV": 6.22, "layer_electron_affinity_eV": 2.68, "layer_magnetic_order": "antiferromagnetic", "layer_thickness_between_outermost_nuclei_Å": 2.74, "layer_strain_when_freed_percent": 0.0, "layer_spacing_in_the_crystal_Å": 5.83, "shortest_contact_between_layers_Å": 3.73}, "ground_state": {"method": "r²SCAN+U+rVV10", "program": "dft", "energy_above_hull_meV_per_atom": 0, "magnetic_order": "antiferromagnetic"}, "notes_on_the_results": {"notes": ["Where the edges lie is less sure than the gap, since other valleys may come close.", "In HSE06, by the DFT code, at the same positions and without spin–orbit coupling, the layer's gap is 4.65 eV. The crystal's gap in HSE06 is 4.50 eV.", "The cell given is the layer's magnetic one, with 2 times the area of its chemical cell.", "The remaining notes are on the crystal's structure and ground state.", "The crystal's relaxation began in space group C2/m with 12 atoms in the primitive cell, and ended within 0.03 Å of the higher symmetry of space group R-3m.", "The spins lie 7.2 Å or more apart and hardly couple, so they would be paramagnetic at all but the lowest temperatures."]}, "run_times": {"this_property": ["r²SCAN+U+rVV10 single point, 9 runs (24 atoms, spin-polarised): from 8 s (40 k-points) to 22 s (8 k-points, cell with vacuum) on 16 vCPUs (AMD EPYC), summing to 2.0 min.", "r²SCAN+U+rVV10 relaxation in a fixed cell, 3 runs (24 atoms, 8 k-points, spin-polarised, cell with vacuum): from 20 s (3 steps) to 30 s (4 steps) on 16 vCPUs (AMD EPYC), summing to 71 s.", "r²SCAN+U+rVV10 single point with band energies, 2 runs (24 atoms, 8 k-points, spin-polarised, cell with vacuum): 40 s (bands at 22 k-points) and 65 s (bands at 39 k-points) on 16 vCPUs (AMD EPYC).", "HSE06 single point with band energies (24 atoms, 4 k-points, bands at 3 k-points, spin-polarised, cell with vacuum): 57 s on 32 vCPUs (AMD EPYC).", "HSE06 single point with band energies (24 atoms, 12 k-points, bands at 3 k-points, spin-polarised): 47 s on 16 vCPUs (AMD EPYC).", "Together these used 2.0 vCPU-hours."]}}